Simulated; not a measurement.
{"formula": "BaPt2As2", "space_group": "C2/m", "property": "band gap", "method": {"name": "HSE06, without phonons or spin–orbit coupling, but for the values that name the coupling", "program": "dft", "known_error": "In our tests on nine compounds of Pd, Pt or Ir without moments, none an oxide, fluoride or chloride, HSE06 missed the measured gap by 0.3 eV on average, either way."}, "notes": ["The change that spin–orbit coupling makes to the gap is from HSE06 made self-consistent with it.", "Coordinates of k are in the reciprocal axes of the conventional cell."], "caution": "Some of these results are doubtful; see the notes after them.", "values": {"band_gap_eV": 0.05, "gap_type": "indirect", "valence_top_at": "zone-boundary point k = (1, 0, 0)", "conduction_bottom_at": "zone-boundary point k = (0, 0, 0.5)", "least_direct_gap_eV": 0.53, "least_direct_gap_at": "zone-boundary point k = (0, 0, 0.5)", "band_gap_with_spin_orbit_eV": 0.0}, "structure": {"cell": {"a": 11.379, "b": 4.737, "c": 4.71, "beta": 107.51}, "sites": [["Ba", "2a", 0, 0, 0], ["Pt", "4i", 0.2368, 0, 0.6565], ["As", "4i", 0.315, 0, 0.2145]], "relaxed_in": "r²SCAN", "starting_structure": "a guess, made by putting other elements into another crystal's structure, and relaxing or resizing it with learned potentials"}, "ground_state": {"method": "r²SCAN", "program": "dft", "energy_above_hull_meV_per_atom": 59, "band_gap_eV": 0.0, "band_gap_with_spin_orbit_eV": 0.0, "magnetic_order": "none"}, "notes_on_the_results": {"notes": ["With the coupling, any gap is under 0.05 eV.", "The remaining notes are on the crystal's structure and ground state.", "The ground state's bands, in r²SCAN, touch or overlap only slightly, and that functional can close a real gap."]}, "run_times": {"this_property": ["HSE06 single point with band energies, 2 runs (5 atoms, 135 k-points): 17 s (bands at 5 k-points) and 27 s (bands at 9 k-points) on 16 vCPUs (AMD EPYC).", "HSE06+SOC single point with band energies (5 atoms, 135 k-points, bands at 2 k-points): 2.3 min on 16 vCPUs (AMD EPYC).", "Together these used 49 vCPU-minutes."]}}